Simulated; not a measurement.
{"formula": "Zr5Sn3", "space_group": "P6_3/mcm", "property": "relaxed structure and ground state", "method": {"name": "LAK", "program": "VASP 6.6.1", "in_general": "The crystal is relaxed with density functional theory in VASP, a plane-wave PAW code, using LAK, a meta-GGA functional, with spin. DFT starts from a learned potential's guess (PET-MAD or PET-OMat) where that lies near the starting structure, and from the starting structure too where the guess goes far. A few collinear magnetic orders are tried wherever a moment survives, and the relaxation keeps the starting symmetry unless such an order lowers it. All this is at 0 K, for perfectly ordered crystals, without zero-point energy, spin–orbit coupling, a Hubbard U or long-range dispersion forces. VASP gives the energies, forces and stresses, and our own optimiser moves the atoms and the cell, with the stress corrected for the finite cutoff."}, "caution": "Some of these results are doubtful; see the notes after them.", "structure": {"cell": {"a": 8.646, "c": 5.888}, "sites": [["Zr", "4d", "1/3", "2/3", 0], ["Zr", "6g", 0.2483, 0, 0.25], ["Sn", "6g", 0.6089, 0, 0.25]], "relaxed_in": "LAK", "starting_structure": "a calculated one from the Materials Project", "before_relaxation": {"space_group": "P6_3/mcm", "cell": {"a": 8.524, "c": 5.798}, "sites": [["Zr", "4d", "1/3", "2/3", 0], ["Zr", "6g", 0.2493, 0, 0.25], ["Sn", "6g", 0.6092, 0, 0.25]]}}, "values": {"volume_Å3_per_atom": 23.82, "density_g_per_cm3": 7.08, "formation_energy_eV_per_atom": -0.548, "band_gap_eV": 0.0, "magnetic_order": "none"}, "notes_on_the_results": {"notes": ["Relaxed Zr₅Sn₃: space group P6_3/mcm, 16 atoms in the primitive cell, 23.82 Å³ per atom, 7.08 g/cm³", "Neighbours: Zr1 has 8 Zr (2 at 2.94 and 6 at 3.62 Å) and 6 Sn at 3.05 Å. Zr2 has 5 Sn (2 at 2.96, 1 at 3.12 and 2 at 3.19 Å) and 10 Zr (4 at 3.62, 4 at 3.64 and 2 at 3.72 Å). Sn has 9 Zr at 2.96 to 3.19 Å and 2 Sn at 3.49 Å.", "Formation energy: −0.548 eV per atom, from hcp Zr (space group P6_3/mmc) and grey Sn (space group Fd-3m).", "Magnetism: no moments.", "This is the lowest state found from two collinear starts. On the structure relaxed from parallel spins, rougher runs with fewer k-points give the states these energies in meV per magnetic atom: parallel, −4.9; no moments, 0. With each relaxed and with the full k-points, none of them keeps its moments. The atoms that count as magnetic here are 2/5 of the Zr.", "Band gap (LAK): none, so it is a metal. The density of states at the Fermi level, averaged over about 0.1 eV, is 0.53 per eV per atom.", "With the PAW file Sn_sv_GW, LAK's forces can be rough on this run's grid, so the atoms' positions and the cell may be slightly off."], "on_the_method": {"caveats": ["With the PAW file Sn_sv_GW, LAK's forces can be rough on this run's grid, so the atoms' positions and the cell may be slightly off."]}}, "run_times": {"this_calculation": ["VASP, LAK single point, 3 runs (16 atoms, light settings): from 11 min (96 k-points) to 21 min (96 k-points, spin-polarised) on 4 vCPUs (AMD EPYC), summing to 44 min.", "VASP, LAK single point, 3 runs (16 atoms, 175 k-points): from 7.5 min to 16 min (spin-polarised) on 16 vCPUs (AMD EPYC), summing to 35 min.", "The learned potential PET-OMat, finite-difference Hessian to precondition DFT's relaxation, 2 runs (16 atoms): 13 to 17 s each on 4 vCPUs (AMD EPYC).", "VASP, LAK relaxation, 2 runs (16 atoms): 16 min (80 k-points, 5 steps) and 18 min (175 k-points, 4 steps) on 16 vCPUs.", "VASP, LAK single point with band energies (16 atoms, 175 k-points, bands at 47 k-points): 12 min on 16 vCPUs (AMD EPYC).", "Together these used 25 vCPU-hours."]}}